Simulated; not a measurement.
{"material": "amorphous SiO₂/largely crystalline HfO₂ with an oxide layer of 75% In and 25% V", "family": "dipole layers between amorphous silica and largely crystalline hafnia", "design": {"dopant": "In", "codopant": "V", "share": 25}, "added_cations_1e14_per_cm2": {"In": 5.44, "V": 1.81}, "method": "Learned potentials made this structure. NEP89 quenched the two films, and PET-MAD relaxed them, and then, with every mass set to 25 u, melted the middle of the stack at 5000 K, held it at 3200 K for 4.5 ps, cooled it to 1400 K in 9 ps and then to 100 K, and relaxed it. r²SCAN at 500 eV (PAW, Γ point, dipole correction) then relaxed it for up to 12 steps, towards 0.12 eV/Å. Atoms tagged 0 stayed where the potentials put them, and those tagged 2 moved as one body. The undoped stacks' and crystalline oxides' values were calculated beforehand in the DFT code, with the same PAW files. A threshold shift is the vacuum step of a blank, which is the same stack with a layer of HfO₂, less this stack's.", "check_against_measurements": "This method missed its check: for six elements, differences between mean shifts were 0.32 V off, where 0.25 was allowed and predicting no change gives 0.44. That supports a large change's direction, and not its size. The other quantities are unchecked. No measured shift was compared for In. No measured shift was compared for V.", "limits": "There is no silicon channel, gate metal or fixed charge, and the layer was put at the interface by hand. The potentials have no explicit long-range electrostatics. PET-MAD's energies favour large dipoles more than r²SCAN's do, so it probably exaggerates differences between layers. The slab's free faces can set its gap. The melt's height is fixed by an assumed volume for each oxide, which the added thickness mostly repeats.", "note": "This is one small glass. Its step scatters from glass to glass by 0.6 to 1.2 V, depending on the layer, so only the mean of many is a prediction. A state's shares are as the DFT code divides it among the atoms, and another division would give other shares.", "zero_of_the_shifts": "The blank only adds HfO₂ to HfO₂, which should shift nothing, yet its vacuum step lies 0.26 ± 0.05 V from that of the stack with no layer, for an unknown cause. So the zero of these shifts is unsure by about that much, and those from the blank were mostly more negative than the measured ones. This layer's mean shift is negative from the blank and positive from the stack with no layer, so the calculation doesn't show which way it moves a threshold.", "threshold_shift_of_all_cells_V": {"mean": -0.093, "standard_error": 0.066, "cells": 123, "mean_from_the_stack_with_no_layer": 0.174}, "r2SCAN": {"vacuum_step_hafnia_less_silica_eV": -1.739, "slab_gap_eV": 0.918, "highest_filled_state_shares": {"O": 0.95, "Si": 0.0, "Hf": 0.0, "V": 0.01, "In": 0.04}, "lowest_empty_state_shares": {"O": 0.27, "Si": 0.01, "Hf": 0.01, "V": 0.67, "In": 0.04}, "threshold_shift_V": 0.099, "largest_force_left_eV_per_angstrom": 0.408, "dopants": {"In": {"effective_coordination_number": 4.59, "oxygen_bond_angstrom": 2.117, "share_of_its_oxygens_on_Si": 0.3, "share_of_its_oxygens_on_Hf": 0.67}, "V": {"effective_coordination_number": 3.56, "oxygen_bond_angstrom": 1.719, "share_of_its_oxygens_on_Si": 0.25, "share_of_its_oxygens_on_Hf": 0.5}}, "Si_O_Si_bridges": 43, "oxygens_on_one_Si": 10, "O_O_bonds": 0}, "HSE06_on_that_structure": {"vacuum_step_hafnia_less_silica_eV": -1.812, "slab_gap_eV": 2.132}, "structure_from_the_learned_potentials": {"cell_angstrom": [10.5, 10.5, 29.0], "elements": "O O Si O Si O Si O O O O Si O Si O O Si O O O O O O Si O O O O Si O O O Si Si Si O O Si O O Si O Si O O Si Si O O Si O Si Si O Si Si O O O O O O O O O O O Si O O Si Si O O Hf Hf O O O Hf Hf O O O O Hf Hf O Hf O Hf Hf O O O O O O O Hf Hf O O O O O O O O O Hf Hf O O O Hf Hf O O Hf O Hf O O O O Hf O Hf Hf O Hf Hf O O O O O Hf O Hf O O O O O V O O O In O O V O In In O In O O O In In O O", "tags": "0000110011101101010100000011000010000101101100111010111101000110010010101112212211121221222121112122111121111221121212222122211122211222121212211111111111111111111111", "positions_angstrom": [[2.664, 7.051, 7.365], [5.564, 3.476, 7.836], [6.219, 0.589, 6.866], [2.446, 10.055, 8.776], [6.125, 4.792, 12.791], [4.534, 1.366, 12.313], [6.163, 3.412, 6.336], [1.375, 8.033, 5.332], [1.686, 1.356, 14.212], [6.594, 6.693, 9.927], [0.468, 7.01, 12.502], [8.824, 4.387, 7.154], [5.252, 5.863, 11.937], [5.31, 2.348, 11.261], [7.292, 1.156, 7.978], [9.397, 9.026, 11.808], [5.41, 6.345, 5.842], [4.035, 7.02, 9.762], [6.736, 7.254, 5.533], [10.074, 10.086, 9.533], [0.376, 8.959, 7.584], [8.032, 5.595, 7.834], [9.531, 3.603, 8.394], [0.558, 3.048, 8.416], [3.46, 4.846, 8.415], [6.916, 9.828, 6.132], [6.324, 3.363, 12.035], [6.119, 1.408, 10.252], [0.179, 8.973, 5.985], [4.008, 6.889, 5.148], [3.392, 2.081, 8.436], [5.607, 4.732, 5.518], [9.985, 2.584, 11.037], [7.649, 8.38, 6.324], [3.836, 6.4, 8.292], [9.908, 4.815, 6.013], [5.872, 1.86, 5.869], [8.98, 9.1, 10.256], [5.21, 6.528, 7.441], [1.239, 8.537, 10.467], [0.4, 0.667, 13.454], [7.77, 8.082, 7.934], [5.275, 7.07, 10.839], [9.025, 7.476, 9.854], [9.162, 8.438, 5.686], [3.307, 0.58, 7.814], [7.84, 6.833, 8.916], [1.825, 2.697, 16.579], [9.565, 3.987, 11.642], [0.934, 4.253, 5.908], [5.015, 4.258, 13.976], [4.21, 3.451, 8.7], [7.527, 0.994, 9.602], [2.16, 6.993, 16.378], [0.973, 9.392, 9.068], [2.349, 1.461, 15.667], [0.987, 2.714, 5.286], [4.436, 3.353, 10.313], [1.383, 4.032, 7.437], [1.86, 5.415, 5.274], [4.829, 0.07, 7.562], [0.778, 2.803, 9.988], [7.614, 9.907, 10.006], [2.594, 0.757, 6.359], [7.766, 3.491, 6.354], [8.723, 1.859, 10.253], [0.278, 0.039, 5.479], [2.464, 6.873, 5.745], [5.214, 8.493, 11.58], [0.528, 1.597, 7.668], [0.453, 8.498, 11.968], [1.073, 1.298, 6.138], [7.673, 6.812, 19.897], [9.974, 5.404, 18.038], [8.742, 5.147, 19.698], [2.535, 8.687, 23.431], [1.065, 8.69, 22.038], [10.096, 10.343, 20.178], [9.036, 8.698, 21.83], [2.537, 1.685, 23.43], [8.654, 8.667, 19.803], [7.264, 5.037, 17.994], [7.57, 3.447, 19.996], [1.39, 10.438, 23.852], [2.276, 3.071, 19.525], [2.536, 5.183, 23.428], [10.453, 3.436, 22.315], [1.974, 5.039, 18.066], [7.79, 5.188, 23.415], [3.834, 6.936, 23.801], [5.199, 6.937, 22.325], [3.604, 1.588, 19.804], [3.833, 10.436, 23.806], [7.392, 1.835, 18.071], [3.907, 9.218, 14.579], [4.7, 5.169, 18.568], [9.036, 1.687, 21.833], [3.949, 1.737, 15.292], [1.068, 5.186, 22.032], [5.197, 10.437, 22.328], [3.208, 4.872, 19.83], [4.503, 9.402, 17.931], [4.98, 10.397, 20.209], [4.798, 7.146, 16.772], [3.782, 8.691, 21.845], [7.62, 10.225, 16.578], [10.233, 6.989, 20.119], [4.829, 3.38, 20.255], [9.686, 0.693, 14.506], [6.312, 8.688, 22.032], [5.2, 3.436, 22.325], [0.511, 3.449, 17.911], [10.141, 3.47, 19.961], [6.314, 1.685, 22.038], [7.631, 7.114, 16.563], [10.455, 6.937, 22.314], [3.577, 8.731, 19.71], [9.087, 6.94, 23.783], [6.643, 10.435, 23.85], [7.789, 8.688, 23.417], [9.04, 5.189, 21.83], [6.15, 6.836, 18.324], [1.389, 3.437, 23.852], [9.085, 10.44, 23.793], [3.786, 1.684, 21.844], [2.407, 0.032, 19.838], [3.34, 8.701, 16.357], [2.45, 6.786, 19.85], [7.791, 1.686, 23.421], [10.451, 10.44, 22.318], [3.834, 3.433, 23.801], [6.228, 0.056, 18.394], [8.817, 1.693, 19.693], [6.314, 5.188, 22.031], [6.644, 3.441, 23.846], [1.392, 6.934, 23.846], [5.043, 7.316, 20.033], [9.084, 3.439, 23.786], [0.998, 6.865, 18.395], [3.786, 5.183, 21.845], [6.062, 3.418, 18.578], [1.068, 1.688, 22.036], [6.645, 6.939, 23.845], [9.772, 8.595, 18.006], [0.05, 1.534, 12.139], [1.05, 9.703, 12.95], [8.504, 8.64, 16.609], [4.875, 1.705, 18.253], [9.46, 8.588, 15.367], [2.181, 0.078, 16.545], [8.63, 5.261, 16.164], [10.091, 5.451, 14.876], [5.014, 3.881, 16.55], [5.191, 2.948, 15.108], [9.355, 3.326, 16.676], [4.35, 9.891, 12.74], [9.579, 5.544, 12.932], [7.63, 0.041, 19.897], [8.596, 1.537, 15.985], [2.027, 8.62, 18.235], [7.046, 8.668, 18.453], [10.205, 1.49, 18.137], [0.877, 10.333, 18.404], [3.558, 5.476, 16.638], [7.461, 5.366, 13.453], [6.715, 2.317, 15.161]]}, "structure_after_r2SCAN": {"cell_angstrom": [10.5, 10.5, 29.0], "elements": "O O Si O Si O Si O O O O Si O Si O O Si O O O O O O Si O O O O Si O O O Si Si Si O O Si O O Si O Si O O Si Si O O Si O Si Si O Si Si O O O O O O O O O O O Si O O Si Si O O Hf Hf O O O Hf Hf O O O O Hf Hf O Hf O Hf Hf O O O O O O O Hf Hf O O O O O O O O O Hf Hf O O O Hf Hf O O Hf O Hf O O O O Hf O Hf Hf O Hf Hf O O O O O Hf O Hf O O O O O V O O O In O O V O In In O In O O O In In O O", "tags": "0000110011101101010100000011000010000101101100111010111101000110010010101112212211121221222121112122111121111221121212222122211122211222121212211111111111111111111111", "positions_angstrom": [[2.664, 7.051, 7.365], [5.564, 3.476, 7.836], [6.219, 0.589, 6.866], [2.446, 10.055, 8.776], [6.3, 4.94, 12.802], [4.99, 1.679, 12.508], [6.163, 3.412, 6.336], [1.375, 8.033, 5.332], [2.403, 0.916, 13.606], [6.632, 6.68, 9.909], [0.866, 6.706, 12.234], [8.824, 4.387, 7.154], [5.491, 6.179, 12.108], [5.564, 2.552, 11.207], [7.292, 1.156, 7.978], [9.67, 8.761, 11.796], [5.41, 6.345, 5.842], [4.081, 6.964, 9.786], [6.736, 7.254, 5.533], [10.225, 10.03, 9.635], [0.376, 8.959, 7.584], [8.032, 5.595, 7.834], [9.531, 3.603, 8.394], [0.558, 3.048, 8.416], [3.46, 4.846, 8.415], [6.916, 9.828, 6.132], [6.567, 3.676, 11.793], [6.258, 1.427, 10.309], [0.179, 8.973, 5.985], [4.008, 6.889, 5.148], [3.392, 2.081, 8.436], [5.607, 4.732, 5.518], [10.139, 2.386, 11.01], [7.649, 8.38, 6.324], [3.836, 6.4, 8.292], [9.908, 4.815, 6.013], [5.872, 1.86, 5.869], [9.113, 9.02, 10.294], [5.21, 6.528, 7.441], [1.332, 8.195, 10.166], [0.915, 0.316, 13.125], [7.77, 8.082, 7.934], [5.354, 7.197, 10.805], [9.077, 7.421, 9.811], [9.162, 8.438, 5.686], [3.307, 0.58, 7.814], [7.861, 6.828, 8.895], [2.257, 2.275, 15.942], [9.666, 3.666, 11.804], [0.934, 4.253, 5.908], [5.166, 4.215, 13.832], [4.21, 3.451, 8.7], [7.62, 0.941, 9.582], [2.604, 6.482, 15.747], [1.035, 9.302, 9.009], [2.852, 0.992, 15.182], [0.987, 2.714, 5.286], [4.502, 3.362, 10.304], [1.383, 4.032, 7.437], [1.86, 5.415, 5.274], [4.829, 0.07, 7.562], [0.863, 2.799, 9.965], [7.761, 9.876, 10.073], [2.594, 0.757, 6.359], [7.766, 3.491, 6.354], [8.857, 1.767, 10.189], [0.278, 0.039, 5.479], [2.464, 6.873, 5.745], [5.3, 8.743, 11.274], [0.528, 1.597, 7.668], [0.736, 8.188, 11.717], [1.073, 1.298, 6.138], [8.041, 6.334, 19.294], [10.384, 4.91, 17.484], [9.125, 4.683, 19.087], [2.91, 8.218, 22.797], [1.44, 8.221, 21.403], [10.482, 9.878, 19.55], [9.411, 8.229, 21.196], [2.912, 1.216, 22.796], [9.057, 8.172, 19.163], [7.631, 4.567, 17.408], [7.954, 2.961, 19.376], [1.764, 9.969, 23.217], [2.648, 2.615, 18.884], [2.911, 4.714, 22.794], [10.828, 2.967, 21.681], [2.419, 4.542, 17.36], [8.165, 4.719, 22.781], [4.209, 6.466, 23.166], [5.574, 6.468, 21.691], [3.939, 1.113, 19.187], [4.208, 9.967, 23.172], [7.766, 1.35, 17.439], [4.311, 8.924, 14.154], [5.09, 4.67, 17.86], [9.411, 1.218, 21.199], [4.507, 1.123, 14.951], [1.443, 4.716, 21.398], [5.572, 9.968, 21.693], [3.62, 4.414, 19.146], [4.893, 8.856, 17.384], [5.338, 9.919, 19.604], [5.213, 6.659, 16.12], [4.157, 8.222, 21.21], [7.906, 9.755, 15.95], [10.602, 6.572, 19.473], [5.194, 2.919, 19.623], [10.464, 0.27, 14.412], [6.686, 8.219, 21.397], [5.575, 2.967, 21.69], [0.891, 3.018, 17.287], [10.525, 2.995, 19.357], [6.689, 1.216, 21.404], [7.983, 6.672, 16.06], [10.83, 6.468, 21.679], [3.914, 8.234, 19.111], [9.462, 6.471, 23.149], [7.018, 9.966, 23.215], [8.164, 8.219, 22.782], [9.414, 4.72, 21.196], [6.516, 6.37, 17.718], [1.764, 2.968, 23.217], [9.46, 9.971, 23.159], [4.16, 1.215, 21.21], [2.767, -0.455, 19.2], [3.734, 8.196, 15.826], [2.809, 6.291, 19.177], [8.166, 1.217, 22.786], [10.826, 9.971, 21.684], [4.209, 2.964, 23.166], [6.596, -0.435, 17.825], [9.197, 1.237, 19.08], [6.689, 4.719, 21.396], [7.019, 2.972, 23.212], [1.767, 6.465, 23.212], [5.381, 6.789, 19.434], [9.459, 2.97, 23.152], [1.43, 6.332, 17.652], [4.16, 4.714, 21.21], [6.428, 2.924, 17.958], [1.442, 1.219, 21.401], [7.02, 6.47, 23.21], [10.121, 8.203, 17.307], [0.294, 1.232, 11.95], [1.51, 9.386, 12.539], [8.82, 8.194, 15.952], [5.241, 1.202, 17.676], [9.637, 8.094, 14.611], [2.57, -0.371, 16.022], [8.801, 4.758, 15.56], [10.544, 5.214, 14.689], [5.55, 3.217, 15.959], [5.591, 2.412, 14.426], [9.683, 2.9, 16.083], [4.522, 10.087, 12.577], [9.959, 5.384, 12.799], [8.016, -0.411, 19.294], [8.958, 1.068, 15.53], [2.383, 8.136, 17.598], [7.41, 8.205, 17.889], [10.581, 1.053, 17.513], [1.213, 9.849, 17.759], [4.07, 4.938, 15.788], [7.724, 5.254, 13.522], [7.141, 1.877, 14.414]]}, "run_times": ["melt and quench of 2 cells with the learned potential PET-MAD, 64 runs (166 atoms): 2,128 to 5,548 s each on 4 vCPUs (AMD EPYC, Intel Xeon).", "r²SCAN relaxation, 127 runs (166 atoms): 118 to 1,987 s each on 16 vCPUs (AMD EPYC, Intel Xeon).", "HSE06 single point, 4 runs (166 atoms): 522 to 996 s each on 16 vCPUs (AMD EPYC, Intel Xeon)."]}